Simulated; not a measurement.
{"formula": "NaYTe4O10", "space_group": "P4_2/nbc", "property": "relaxed structure and ground state", "method": {"name": "optB86b-vdW", "program": "VASP 6.6.1", "in_general": "The crystal is relaxed with density functional theory in VASP, a plane-wave PAW code, using optB86b-vdW, a nonlocal van der Waals functional, with spin. DFT starts from a learned potential's guess (PET-MAD or PET-OMat) where that lies near the starting structure, and from the starting structure too where the guess goes far. A few collinear magnetic orders are tried wherever a moment survives, and the relaxation keeps the starting symmetry unless such an order lowers it. All this is at 0 K, for perfectly ordered crystals, without zero-point energy, spin–orbit coupling or a Hubbard U. VASP gives the energies, forces and stresses, and our own optimiser moves the atoms and the cell, with the stress corrected for the finite cutoff."}, "values": {"volume_Å3_per_atom": 16.83, "density_g_per_cm3": 4.82, "formation_energy_eV_per_atom": -1.684, "band_gap_eV": 3.13, "least_direct_gap_eV": 3.14, "magnetic_order": "none"}, "structure": {"origin_choice": 2, "cell": {"a": 8.943, "c": 13.469}, "sites": [["Na", "4c", 0.25, 0.25, 0.25], ["Y", "4a", 0.25, 0.25, 0], ["Te", "16k", 0.0352, 0.5588, 0.12], ["O", "8j", 0.5491, 0.5491, 0.25], ["O", "16k", 0.0266, 0.1272, 0.9485], ["O", "16k", 0.0919, 0.1729, 0.3722]], "relaxed_in": "optB86b-vdW", "starting_structure": "a measured one from the Crystallography Open Database", "before_relaxation": {"space_group": "P4_2/nbc", "origin_choice": 2, "cell": {"a": 8.934, "c": 13.485}, "sites": [["Na", "4c", 0.25, 0.25, 0.25], ["Y", "4a", 0.25, 0.25, 0], ["Te", "16k", 0.0348, 0.5557, 0.1218], ["O", "8j", 0.5466, 0.5466, 0.25], ["O", "16k", 0.03, 0.1254, 0.9464], ["O", "16k", 0.0924, 0.1694, 0.3716]]}}, "measured": ["Measured at 298 K: a = 8.934 Å and c = 13.485 Å (Kim et al., Inorganic Chemistry, 2014; COD 4341953). The relaxed volume is 0.1% larger. In the measured cell, the relaxed fractional coordinates put every atom within 0.05 Å of its measured place."], "notes_on_the_results": {"notes": ["Relaxed NaYTe₄O₁₀: space group P4_2/nbc, 64 atoms in the primitive cell, 16.83 Å³ per atom, 4.82 g/cm³", "Neighbours: Na has 6 O (4 at 2.28 and 2 at 2.54 Å). Y has 8 O (4 at 2.33 and 4 at 2.38 Å). Te has 4 O (3 at 1.89 to 2.00 and 1 at 2.45 Å) [TeO₃ trigonal pyramid]. O1 has 2 Te at 2.00 Å (135° apart) and 1 Na at 2.54 Å. O2 has 2 Te at 1.90 and 2.45 Å and 1 Y at 2.38 Å. O3 has 1 Te at 1.89 Å, 1 Na at 2.28 Å and 1 Y at 2.33 Å. The shortest Na–Y distance is 3.37 Å.", "Formation energy: −1.684 eV per atom, from bcc Na (space group Im-3m), hcp Y (space group P6_3/mmc), trigonal Te (space group P3_121) and O₂ molecules.", "Magnetism: no moments survive from a start with parallel spins.", "Band gap (optB86b-vdW): 3.13 eV, indirect, from a point near k = (0, 0, 0.22) to Γ. At their nearest, the two edges' k-points lie 0.10 Å⁻¹ apart. The least direct gap is 3.14 eV, at Γ. Here k is in the reciprocal axes of the conventional cell."]}, "run_times": {"this_calculation": ["The learned potential PET-MAD, first guess at the structure, which DFT may not use (64 atoms): 19 s on 4 vCPUs (AMD EPYC).", "VASP, optB86b-vdW single point, 2 runs (64 atoms): 8.3 min (4 k-points, spin-polarised, light settings) and 13 min (36 k-points) on 32 vCPUs (AMD EPYC).", "The learned potential PET-OMat, finite-difference Hessian to precondition DFT's relaxation (64 atoms): 15 s on 4 vCPUs (AMD EPYC).", "VASP, optB86b-vdW relaxation (64 atoms, 4 k-points, 4 steps): 17 min on 32 vCPUs (AMD EPYC).", "VASP, optB86b-vdW single point with band energies (64 atoms, 8 k-points, bands at 60 k-points): 39 min on 32 vCPUs (AMD EPYC).", "Together these used 41 vCPU-hours."]}}